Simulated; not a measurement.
{"formula": "KH2SCl", "space_group": "Pmma", "property": "orbital make-up of the electronic states", "method": {"name": "r²SCAN+rVV10, with Löwdin's projections of the states", "program": "our DFT code", "known_error": "In our tests on 61 crystals, our DFT code and VASP agreed within 0.05 eV on a centre and 1 point on a share nine times in ten, but another choice of orbitals often changes a share by 10 to 60% of itself, and typically moves a centre by 0.1 eV, or by 0.3 for an early metal's d and 0.7 for a metal's p."}, "notes": ["Our DFT code projects the states on free atoms' orbitals, made orthogonal by Löwdin's method, and our own script averages over energy, so counts and shares are approximate.", "A shell's centre is the mean energy of the middle 80% of its filled states, over all its element's atoms, and its marks are the means around their 10% and 90% points. Its count includes its share of the bonds, so a formally empty shell has one too.", "Energies are from the valence-band top, and states are counted down to −12 eV, or −17 for K 3p, S 3p and Cl 3p. A shell may have gaps between its marks, so its centre is a mean and needn't be a level. Weight in a distant band can pull a mark far out, and the centre too.", "The shares of the highest filled and the lowest empty state are means over any states that are degenerate with them. Those within 0.3 eV can differ, since a flatter band nearby can outweigh that state.", "The remaining notes are on the crystal's structure and ground state.", "The gap in r²SCAN+rVV10 is typically 20 to 30% too narrow, by our tests."], "caution": "Some of these results are doubtful; see the notes after them.", "values": {"filled_shells": {"K 3p": {"electrons_per_atom": 6.0, "centre_eV": -11.68, "lower_mark_eV": -11.8, "upper_mark_eV": -11.5}, "H 1s": {"electrons_per_atom": 0.6, "centre_eV": -4.7, "lower_mark_eV": -5.3, "upper_mark_eV": -3.4}, "S 3p": {"electrons_per_atom": 4.5, "centre_eV": null, "lower_mark_eV": null, "upper_mark_eV": -0.2}, "Cl 3p": {"electrons_per_atom": 5.8, "centre_eV": -0.97, "lower_mark_eV": -1.6, "upper_mark_eV": -0.7}}, "shares_within_0.3_eV_of_the_valence_band_top_percent": {"S 3p": 96, "Cl 3p": 3, "the rest": 1}, "shares_within_0.3_eV_of_the_conduction_band_bottom_percent": {"H 1s": 11, "S 3p": 3, "Cl 3p": 1, "the rest": 85}, "shares_of_the_highest_filled_state_percent": {"S 3p": 99, "the rest": 1}, "shares_of_the_lowest_empty_state_percent": {"H 1s": 10, "S 3p": 2, "the rest": 87}}, "structure": {"cell": {"a": 8.586, "b": 4.383, "c": 5.978}, "sites": [["K", "2a", 0, 0, 0], ["H", "4k", 0.25, 0.2221, 0.4234], ["S", "2e", 0.25, 0, 0.5812], ["Cl", "2f", 0.25, 0.5, 0.08]], "relaxed_in": "r²SCAN+rVV10", "starting_structure": "a calculated one, made by putting other elements into a structure from the Materials Project or the Crystallography Open Database and relaxing it with the learned potential PET-OMat"}, "ground_state": {"method": "r²SCAN+rVV10", "program": "our DFT code", "energy_above_hull_meV_per_atom": 39, "magnetic_order": "none"}, "notes_on_the_results": {"notes": ["Part of S 3p lies far down, among the s bands, which pull its lower mark down to −5.1 eV, and can pull its centre too, which comes out at −2.30 eV, so neither is given as a value.", "The highest energy at which K 3p holds most of the states is −11.45 eV, and the next band begins 5.95 eV above that.", "The rest of the states lies in shells that aren't named, such as most elements' outer s, or in no orbital, as between the atoms. At the conduction-band bottom it is so large that the named shells are a poor description. Most metals' empty p shells aren't projected on, so their neighbours' counts and shares take in part of that weight."]}, "run_times": {"this_property": ["Our DFT code, r²SCAN+rVV10 single point with density of states (10 atoms, 90 k-points, 910-point k-mesh for the density of states): 14 s on 16 vCPUs (Intel Xeon)."]}}